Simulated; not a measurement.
{"formula": "ScTa3C4", "space_group": "Cmmm", "property": "optical response and colour of a metal", "method": {"name": "r²SCAN", "program": "dft", "known_error": "In our tests on 21 metals, its reflectance near 633 nm missed the measured one by 4 percentage points in the median, but by 19 to 28 in copper, TiN and AuAl₂, and in an earlier test by 38 in VN."}, "notes": ["The spectrum is that of independent particles, without local fields or spin–orbit coupling. The free electrons' damping isn't calculated, but taken as 0.1 eV. The transitions between bands are smeared by 0.1 eV, and their lifetimes, which would smooth peaks and dips, are left out.", "A reflectance is a flat surface's at normal incidence, and the colour is that of its mirror reflection in daylight. They and ε are means over polarisations. The film is free-standing and has that mean ε, and the sunlight is AM1.5G. The sphere is far smaller than the wavelength, and a value for a range is a mean over photon energy. The dip is the lowest clear local minimum from 390 to 750 nm, and its place is only rough.", "The lowest plasmon is taken as the first energy at which ε₁ rises through zero with an ε₂ under 2, or under 5 if that zero is sharp. The strongest peak of energy loss can lie far higher. Over 8 eV ε₁ often grazes zero, so the plasmon can be many eV wide, and another zero could have counted. Its energy hasn't been tested against measurement."], "structure": {"cell": {"a": 6.367, "b": 8.967, "c": 3.171}, "sites": [["Sc", "2a", 0, 0, 0], ["Ta", "2b", 0.5, 0, 0], ["Ta", "4f", 0.25, 0.25, 0.5], ["C", "4h", 0.2585, 0, 0.5], ["C", "4i", 0, 0.253, 0]], "relaxed_in": "r²SCAN", "starting_structure": "a calculated one from the Alexandria database"}, "values": {"unscreened_plasma_energy_of_free_electrons_eV": 5.86, "least_unscreened_plasma_energy_over_polarisations_eV": 5.57, "polarisation_of_plasmon_and_onset": "none, as they are those of the mean ε", "lowest_plasmon_eV": 22.73, "interband_onset_eV": null, "reflectance_percent": {"450 nm": 36, "550 nm": 29, "633 nm": 31, "650 nm": 33}, "permittivity_at_633_nm": {"ε1": 1.3, "ε2": 6.3}, "dip_in_reflectance": {"wavelength_nm": 580, "reflectance_percent": 29}, "interband_ε2": {"0.5 eV": 52, "0.75 eV": 16, "1 eV": 10, "1.25 eV": 8.0, "1.5 eV": 6.4, "2 eV": 5.9, "3 eV": 11, "5 eV": 13}, "colour_CIELAB": {"L*": 62, "a*": 3, "b*": -8, "C*": 8}, "sunlight_absorbed_by_an_opaque_piece_percent": 44, "daylight_through_a_10_nm_film_percent": 51, "width_of_hyperbolic_range_eV": 0.0, "absorption_of_a_small_sphere_in_water_um2_per_um3": {"400 to 700 nm": 16, "700 to 1350 nm": 11}, "mean_interband_ε2_from_800_to_2500_nm": 14}, "ground_state": {"method": "r²SCAN", "program": "dft", "energy_above_hull_meV_per_atom": 0, "magnetic_order": "none"}, "notes_on_the_results": {"notes": ["The free electrons' plasma energy is 5.86 eV (6.0 along a, 6.0 along b and 5.6 along c). The mean ε₁ first rises through zero at 1.87 eV, but with an ε₂ of 6.3 that is too damped to count as a plasmon. The lowest zero that is sharp, or has little loss, is the plasmon at 22.73 eV.", "Up to 8 eV, the mean ε₂ of the transitions between bands has a local peak of 13 at 4.8 eV. It is already over 1 at 0.3 eV, the lowest energy that is looked at, so no onset is given. A clear window, in which it stays under 1 just above the plasmon, is looked for only where the plasmon lies under 5 eV.", "Between 0.5 and 5 eV, a small sphere of it in water absorbs with its most prominent peak at 1.74 eV, where its cross-section for each volume is 28 μm² per μm³ and ε is −3.0 + 6.2i for the polarisation that absorbs most. By 5 eV that cross-section has risen further, to 34. The sphere's plasmon needs ε₁ near −3.5 and a small ε₂.", "From 6.63 eV to 7.17 eV, ε₁ is negative for one polarisation and positive for another, and that is the widest of several such stretches. But to count as hyperbolic it has to be larger in size than ε₂ in both, and no such range is 0.05 eV wide. Within that stretch it comes nearest at 7.00 eV, where ε is 0.33 + 8.5i along a, −0.71 + 8.6i along b and −0.21 + 7.9i along c."]}, "run_times": {"this_property": ["r²SCAN single point with independent-particle optics (8 atoms, 672 k-points, 51 empty bands): 15 min on 4 vCPUs (AMD EPYC)."]}}